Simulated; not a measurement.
{"formula": "CuTeSeCl", "space_group": "P2_1/c", "property": "one free layer's structure and bands, and the energy to peel it off the crystal", "method": {"name": "r²SCAN+rVV10, with HSE06 for the gap that is marked so", "program": "dft", "known_error": "In our tests its exfoliation energies lay within the wide scatter of measurements for three crystals and 35% under the one measurement for a fourth, the gaps of 11 monolayers were on average a fifth narrower than tunnelling spectra give on a substrate (which itself narrows them), and the ionisation energies of three dichalcogenides were within 0.15 eV of the usual values on a substrate, so that with the narrow gaps their affinities came out 0.4 to 0.6 eV too large, while wide-gap BN's ionisation energy was 1.5 eV too small. Those tests were all without HSE06."}, "notes": ["X lies along the layer's a, and Y along its b.", "The layer's other figures leave out spin–orbit coupling.", "The shortest contact between the crystal's layers is Te–Cl.", "The layer was relaxed with about 14 Å of vacuum between its images, keeping its symmetry, and wasn't tested for distortions or unstable vibrations. Its cell is converged to about 0.3% by its stress, with any steps made between relaxations in fixed cells.", "The space group and the ground state are the bulk crystal's, as are the sizes of the errors in the later notes, though their warnings about the method hold for the layer too.", "The remaining notes are on the crystal's structure and ground state.", "r²SCAN+rVV10 puts Cu's and Ag's filled d levels too high, so such a compound's gap is typically 0.6 to 1.1 eV too narrow, and can close."], "caution": "Some of these results are doubtful; see the notes after them.", "structure": {"free_layer": {"layer_group_in_its_standard_setting": "p2_111", "cell": {"a": 4.949, "b": 7.795, "gamma": 90.0}, "columns": ["element", "x", "y", "height_Å"], "atoms": [["Cu", 0.5757, 0.1689, -0.052], ["Cu", 0.0757, 0.8311, 0.052], ["Te", 0.2283, 0.35, -1.176], ["Te", 0.7283, 0.65, 1.176], ["Se", 0.4051, 0.6497, -0.969], ["Se", 0.9051, 0.3503, 0.969], ["Cl", 0.8628, 0.0113, -1.413], ["Cl", 0.3628, 0.9887, 1.413]], "relaxed_in": "r²SCAN+rVV10"}, "bulk_crystal": {"cell": {"a": 7.953, "b": 4.825, "c": 11.711, "beta": 117.33}, "sites": [["Cu", "4e", 0.1786, 0.146, 0.2472], ["Te", "4e", 0.2751, -0.005, 0.6354], ["Se", "4e", 0.4192, 0.695, 0.8485], ["Cl", "4e", 0.0845, 0.1259, 0.8815]], "relaxed_in": "r²SCAN+rVV10", "starting_structure": "a calculated one from the Open Quantum Materials Database"}}, "values": {"exfoliation_energy_meV_per_Å2": 21.6, "exfoliation_energy_meV_per_atom": 104, "layer_band_gap_eV": 1.14, "layer_gap_is_direct": false, "layer_least_direct_gap_eV": 1.31, "layer_valence_top_at": "Y", "layer_conduction_bottom_at": "Γ", "layer_band_gap_hse06_eV": 2.02, "layer_band_gap_with_spin_orbit_eV": 1.11, "layer_ionisation_energy_eV": 5.4, "layer_electron_affinity_eV": 4.26, "layer_magnetic_order": "none", "layer_thickness_between_outermost_nuclei_Å": 2.83, "layer_strain_when_freed_percent": {"least": -2.0, "greatest": 2.6}, "layer_spacing_in_the_crystal_Å": 5.2, "shortest_contact_between_layers_Å": 3.22}, "ground_state": {"method": "r²SCAN+rVV10", "program": "dft", "energy_above_hull_meV_per_atom": 0, "magnetic_order": "none"}, "notes_on_the_results": {"notes": ["Where the edges lie is less sure than the gap, since other valleys may come close.", "In HSE06, by the DFT code, at the same positions and without spin–orbit coupling, the layer's gap is 2.02 eV, indirect by 0.15 eV. The crystal's gap in HSE06 is 1.75 eV.", "In the DFT code's r²SCAN+rVV10, the layer's gap is 1.11 eV with spin–orbit coupling and 1.14 eV without."]}, "run_times": {"this_property": ["r²SCAN+rVV10 single point, 10 runs (16 atoms, 112 k-points): 9 to 25 s each on 16 vCPUs (AMD EPYC), summing to 3.4 min.", "r²SCAN+rVV10 single point, 3 runs (8 atoms, cell with vacuum): from 15 s (15 k-points) to 20 s (28 k-points) on 4 vCPUs (AMD EPYC), summing to 54 s.", "r²SCAN+rVV10 relaxation in a fixed cell, 5 runs (8 atoms, 28 k-points, cell with vacuum): from 14 s to 18 s (both of those: 7 steps) on 16 vCPUs (AMD EPYC), summing to 77 s.", "r²SCAN+rVV10 single point with band energies, 6 runs (8 atoms, 15 k-points, cell with vacuum): from 13 s (bands at 33 k-points) to 20 s (bands at 47 k-points) on 16 vCPUs (AMD EPYC), summing to 93 s.", "HSE06 single point with band energies, 2 runs: 33 s (16 atoms, 50 k-points, bands at 4 k-points) and 36 s (8 atoms, 24 k-points, bands at 3 k-points) on 32 vCPUs (AMD EPYC).", "r²SCAN+rVV10+SOC single point with band energies (8 atoms, 12 k-points, bands at 14 k-points, cell with vacuum): 18 s on 16 vCPUs (AMD EPYC).", "Together these used 2.4 vCPU-hours."]}}